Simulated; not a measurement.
{"formula": "CuV2O6", "space_group": "C2/c", "property": "effective masses", "method": {"name": "r²SCAN without spin–orbit coupling or phonons, as the bare bands' conductivity masses, averaged over each edge's carriers at 300 K", "program": "The DFT code and BoltzTraP2 26.3.1", "known_error": "We have no test on magnets or on bands as narrow as its electrons' and holes', whose masses depend strongly on the functional, and whose real carriers often hop as small polarons."}, "notes": ["A carrier's mass is the harmonic mean over directions.", "The distance to the next band is the least at one k-point, among the states within 0.1 eV of the edge.", "The moments are held in their order, which a real crystal may have lost at 300 K. Another order, even of nearly the same energy, can halve or double a heavy mass.", "Coordinates of k are in the reciprocal axes of the conventional cell.", "The remaining notes are on the crystal's structure and ground state.", "r²SCAN can choose the wrong magnetic order, or give one to a crystal that really has none."], "caution": "Some of these results are doubtful; see the notes after them.", "structure": {"cell": {"a": 9.654, "b": 8.592, "c": 5.924, "beta": 107.25}, "sites": [["Cu", "4e", 0, 0.0782, 0.25], ["V", "8f", 0.1986, 0.4095, 0.2288], ["O", "8f", 0.1202, 0.0854, 0.6804], ["O", "8f", 0.1369, 0.4879, 0.9398], ["O", "8f", 0.1433, 0.2269, 0.2258]], "relaxed_in": "r²SCAN", "starting_structure": "a calculated one from the Alexandria database"}, "values": {"electron_mass_mₑ": 6.7, "electron_masses_by_direction_mₑ": {"along b": 3.6, "at 5° from the normal to the ab plane": 10, "at 5° from a": 15}, "electron_density_of_states_mass_mₑ": 7.1, "effective_density_of_conduction_states_at_300_K_per_cm3": 4.7e+20, "conduction_bottom_at": "zone-boundary point k = (1, 0, 0)", "distance_to_the_next_conduction_band_of_its_spin_eV": 0.96, "hole_mass_mₑ": 26, "hole_masses_by_direction_mₑ": {"at 2° from c": 21, "at 2° from the normal to the bc plane": 27, "along b": 33}, "hole_density_of_states_mass_mₑ": 17, "effective_density_of_valence_states_at_300_K_per_cm3": 1.7e+21, "valence_top_at": "zone-boundary point k = (1, 0, 0)", "distance_to_the_next_valence_band_of_its_spin_eV": 0.03}, "ground_state": {"method": "r²SCAN", "program": "dft", "energy_above_hull_meV_per_atom": 7, "magnetic_order": "antiferromagnetic"}, "notes_on_the_results": {"notes": ["HSE06 puts the conduction bottom near k = (0.33, 0, 0.25), so the electrons' masses may differ from these.", "HSE06 puts the valence top near k = (0, 0.36, 0.5), so the holes' masses may differ from these.", "The gap of these bands, 1.47 eV, is well under HSE06's, 3.62, but HSE06 can overstate the gaps of such compounds, so either may be the nearer.", "The remaining notes are on the crystal's structure and ground state.", "The crystal lies 7 meV per atom above another structure of this formula, one from the Materials Project in space group P-1.", "Without a U, the gap in r²SCAN of a compound with moments on an open d shell can be several times too narrow."]}, "run_times": {"this_property": ["r²SCAN single point with band energies, 4 runs (18 atoms, 180 k-points, spin-polarised): from 32 s (bands at 89 k-points) to 70 s (bands at 320 k-points) on 16 vCPUs (AMD EPYC), summing to 3.5 min.", "BoltzTraP2, band interpolation and Boltzmann transport (18 atoms, 8 bands, 220 irreducible k-points): 6 s on 4 vCPUs (Intel Xeon).", "Together these used 56 vCPU-minutes."]}}